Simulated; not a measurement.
{"formula": "Ba2Mn2As2O", "space_group": "C2/m", "property": "Bader charges", "method": {"name": "r²SCAN, with Bader's analysis of the density", "program": "our DFT code", "known_error": "In our tests on over 100 crystals, our DFT code's and VASP's mean charges of an element differed by 0.01 e in the median, and by about 0.3 e at most, in perchlorates, where our DFT code's match a calculation with all the electrons."}, "notes": ["A Bader charge is not an oxidation state: in a salt it's usually smaller, and in an alloy it also counts how the atoms share the space.", "Our own script averages the atoms' charges, and gives any maximum of the density on a bond between two like atoms of a non-metal or metalloid to those atoms.", "The remaining notes are on the crystal's structure and ground state.", "r²SCAN can choose the wrong magnetic order, or give one to a crystal that really has none."], "caution": "The crystal's structure or ground state is in some doubt; see the notes after the results.", "values": {"mean_charges_e": {"Ba": 1.37, "Mn": 0.9, "As": -1.56, "O": -1.42}, "mean_basin_volumes_Å3": {"Ba": 26.4, "Mn": 13.9, "As": 33.0, "O": 15.1}}, "structure": {"cell": {"a": 12.037, "b": 4.199, "c": 7.53, "beta": 121.79}, "sites": [["Ba", "4i", 0.4509, 0, 0.7035], ["Mn", "4i", 0.1865, 0, 0.0678], ["As", "4i", 0.1895, 0, 0.7304], ["O", "2a", 0, 0, 0]], "relaxed_in": "r²SCAN", "starting_structure": "a calculated one from the Materials Project"}, "ground_state": {"method": "r²SCAN", "program": "our DFT code", "energy_above_hull_meV_per_atom": 0, "magnetic_order": "antiferromagnetic"}, "notes_on_the_results": {"notes": ["The remaining notes are on the crystal's structure and ground state.", "Without a U, the gap in r²SCAN of a compound with moments on an open d shell can be several times too narrow."]}, "run_times": {"this_property": ["Our DFT code, r²SCAN single point with Bader charges (7 atoms, 240 k-points, spin-polarised): 50 s on 4 vCPUs (AMD EPYC)."]}}